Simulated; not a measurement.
{"formula": "Gd5Y3O12", "space_group": "I2_12_12_1", "property": "orbital make-up of the electronic states", "method": {"name": "r²SCAN, with Löwdin's projections of the states", "program": "our DFT code", "known_error": "In our tests on 61 crystals, our DFT code and VASP agreed within 0.05 eV on a centre and 1 point on a share nine times in ten, but another choice of orbitals often changes a share by 10 to 60% of itself, and typically moves a centre by 0.1 eV, or by 0.3 for an early metal's d and 0.7 for a metal's p."}, "notes": ["Our DFT code projects the states on free atoms' orbitals, made orthogonal by Löwdin's method, and our own script averages over energy, so counts and shares are approximate.", "A shell's centre is the mean energy of the middle 80% of its filled states, over all its element's atoms, and its marks are the means around their 10% and 90% points. Its count includes its share of the bonds, so a formally empty shell has one too.", "What a shell has below the lowest energy that is counted, as in the 2s bands of N, O and F, is left out, so its count can be short.", "r²SCAN puts Gd's filled 4f states about 3 eV too high, and its empty ones too low.", "Energies are from the valence-band top, and states are counted down to −12 eV. A shell may have gaps between its marks, so its centre is a mean and needn't be a level. Weight in a distant band can pull a mark far out, and the centre too.", "The shares of the highest filled and the lowest empty state are means over any states that are degenerate with them. Those within 0.3 eV can differ, since a flatter band nearby can outweigh that state.", "The d shells of Gd and Y are wide enough to take in part of the neighbours' states, so their weight in the filled states can be too high.", "These states are calculated without spin–orbit coupling, which would split Gd 4f.", "The remaining notes are on the crystal's structure and ground state.", "The gap in r²SCAN is typically 20 to 30% too narrow, by our tests.", "r²SCAN can choose the wrong magnetic order, or give one to a crystal that really has none."], "caution": "Some of these results are doubtful; see the notes after them.", "values": {"filled_shells": {"Gd 5d": {"electrons_per_atom": 1.2, "centre_eV": -2.04, "lower_mark_eV": -2.9, "upper_mark_eV": -0.9}, "Gd 4f": {"electrons_per_atom": 7.1, "centre_eV": -1.84, "lower_mark_eV": -2.3, "upper_mark_eV": -1.0}, "Y 4d": {"electrons_per_atom": 1.2, "centre_eV": -2.05, "lower_mark_eV": -2.9, "upper_mark_eV": -0.9}, "O 2p": {"electrons_per_atom": 4.9, "centre_eV": -1.52, "lower_mark_eV": -2.7, "upper_mark_eV": -0.4}}, "shares_within_0.3_eV_of_the_valence_band_top_percent": {"O 2p": 81, "Gd 4f": 14, "Gd 5d": 2, "Y 4d": 1, "the rest": 3}, "shares_within_0.3_eV_of_the_conduction_band_bottom_percent": {"Gd 4f": 19, "Y 4d": 11, "Gd 5d": 10, "O 2p": 7, "the rest": 52}, "shares_of_the_highest_filled_state_percent": {"O 2p": 83, "Gd 4f": 13, "Gd 5d": 1, "Y 4d": 1, "the rest": 2}, "shares_of_the_lowest_empty_state_percent": {"Gd 4f": 16, "Y 4d": 9, "Gd 5d": 9, "O 2p": 5, "the rest": 60}, "other_spins_edge_below_the_valence_band_top_eV": 0.03, "other_spins_edge_above_the_conduction_band_bottom_eV": 0.04, "top_and_bottom_have_opposite_spins": true}, "structure": {"cell": {"a": 10.723, "b": 10.728, "c": 10.736}, "sites": [["Gd", "4a", 0.0322, 0, 0.25], ["Gd", "4b", 0.25, 0.4686, 0], ["Gd", "4b", 0.25, 0.9676, 0], ["Gd", "4c", 0, 0.25, 0.0316], ["Gd", "4c", 0, 0.25, 0.5331], ["Y", "4a", 0.5329, 0, 0.25], ["Y", "8d", 0.2488, 0.2498, 0.7507], ["O", "8d", 0.1088, 0.3497, 0.8779], ["O", "8d", 0.1113, 0.1528, 0.3788], ["O", "8d", 0.1195, 0.1092, 0.6536], ["O", "8d", 0.1216, 0.3893, 0.1522], ["O", "8d", 0.1518, 0.3792, 0.6122], ["O", "8d", 0.1525, 0.1214, 0.1103]], "relaxed_in": "r²SCAN", "starting_structure": "a calculated one from the Materials Project"}, "ground_state": {"method": "r²SCAN", "program": "our DFT code", "energy_above_hull_meV_per_atom": 0, "magnetic_order": "ferrimagnetic", "kind_of_order_is_decided_in_this_method": false}, "notes_on_the_results": {"notes": ["The rest of the states lies in shells that aren't named, such as most elements' outer s, or in no orbital, as between the atoms. At the conduction-band bottom it is so large that the named shells are a poor description. Most metals' empty p shells aren't projected on, so their neighbours' counts and shares take in part of that weight.", "The remaining notes are on the crystal's structure and ground state.", "The magnetic order is undecided, since the lowest states are too close to rank with confidence."]}, "run_times": {"this_property": ["Our DFT code, r²SCAN single point with density of states (40 atoms, 4×4×4 k-mesh, 8×8×8 k-mesh for the density of states, spin-polarised): 16 min on 16 vCPUs (AMD EPYC)."]}}